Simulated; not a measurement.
{"formula": "LaPt2", "space_group": "P6/mmm", "property": "optical response and colour of a metal", "method": {"name": "r²SCAN", "program": "dft", "known_error": "In our tests on 21 metals, its reflectance near 633 nm missed the measured one by 4 percentage points in the median, but by 19 to 28 in copper, TiN and AuAl₂, and in an earlier test by 38 in VN."}, "notes": ["The spectrum is that of independent particles, without local fields or spin–orbit coupling. The free electrons' damping isn't calculated, but taken as 0.1 eV. The transitions between bands are smeared by 0.1 eV, and their lifetimes, which would smooth peaks and dips, are left out.", "A reflectance is a flat surface's at normal incidence, and the colour is that of its mirror reflection in daylight. They and ε are means over polarisations. The film is free-standing and has that mean ε, and the sunlight is AM1.5G. The sphere is far smaller than the wavelength, and a value for a range is a mean over photon energy.", "These are the figures of the magnetic order that is given, and can change much with that order. The plasma energy and colour can be far off if the moments are false. r²SCAN misplaces the f levels of La, so the transitions from or to them are unreliable.", "The lowest plasmon is taken as the first energy at which ε₁ rises through zero with an ε₂ under 2, or under 5 if that zero is sharp. The strongest peak of energy loss can lie far higher. Over 8 eV ε₁ often grazes zero, so the plasmon can be many eV wide, and another zero could have counted. Its energy hasn't been tested against measurement."], "caution": "The crystal's structure or ground state is in some doubt; see the notes after the results.", "structure": {"cell": {"a": 4.479, "c": 3.97}, "sites": [["La", "1a", 0, 0, 0], ["Pt", "2d", "1/3", "2/3", 0.5]], "relaxed_in": "r²SCAN", "starting_structure": "a calculated one from the Alexandria database"}, "values": {"unscreened_plasma_energy_of_free_electrons_eV": 3.86, "least_unscreened_plasma_energy_over_polarisations_eV": 3.53, "polarisation_of_plasmon_and_onset": "across c", "lowest_plasmon_eV": 8.58, "interband_onset_eV": null, "reflectance_percent": {"450 nm": 57, "550 nm": 53, "633 nm": 50, "650 nm": 49}, "permittivity_at_633_nm": {"ε1": 18, "ε2": 24}, "interband_ε2": {"0.5 eV": 17, "0.75 eV": 7.5, "1 eV": 4.6, "1.25 eV": 4.9, "1.5 eV": 13, "2 eV": 24, "3 eV": 21, "5 eV": 8.5}, "colour_CIELAB": {"L*": 78, "a*": -1, "b*": -3, "C*": 3}, "sunlight_absorbed_by_an_opaque_piece_percent": 51, "daylight_through_a_10_nm_film_percent": 17, "width_of_hyperbolic_range_eV": 0.0, "absorption_of_a_small_sphere_in_water_um2_per_um3": {"400 to 700 nm": 8.3, "700 to 1350 nm": 3.8}, "mean_interband_ε2_from_800_to_2500_nm": 8.0}, "ground_state": {"method": "r²SCAN", "program": "dft", "energy_above_hull_meV_per_atom": 80, "magnetic_order": "ferromagnetic", "kind_of_order_is_decided_in_this_method": false}, "notes_on_the_results": {"notes": ["The free electrons' plasma energy is 3.86 eV (4.0 across c and 3.5 along c). The plasmon is given for light polarised across c, where the crystal conducts best. That polarisation's ε₁ first rises through zero at 0.91 eV, but with an ε₂ of 8.0 that is too damped to count as a plasmon. The lowest zero that is sharp, or has little loss, is the plasmon at 8.58 eV.", "Up to 8 eV, the mean ε₂ of the transitions between bands has local peaks of 25 at 2.2 eV and 3.9 at 7.6 eV. For light polarised across c, the ε₂ of the transitions between bands is already over 1 at 0.3 eV, the lowest energy that is looked at, so no onset is given. A clear window, in which it stays under 1 just above the plasmon, is looked for only where the plasmon lies under 5 eV.", "At 633 nm, by axis, ε is 19 + 32i across c and 14 + 7.9i along c. Depending on the polarisation, it reflects 57% across c and 37% along c, a contrast of 19 points by the unrounded values.", "Between 0.5 and 5 eV, a small sphere of it in water absorbs with its most prominent peak at 0.88 eV, where its cross-section for each volume is 12 μm² per μm³ and ε is −2.2 + 6.2i for the polarisation that absorbs most. By 5 eV that cross-section has risen further, to 62. The sphere's plasmon needs ε₁ near −3.5 and a small ε₂.", "From 3.79 eV to 4.91 eV, ε₁ is negative for one polarisation and positive for another, and that is the widest of several such stretches. But to count as hyperbolic it has to be larger in size than ε₂ in both, and no such range is 0.05 eV wide. Within that stretch it comes nearest at 4.24 eV, where ε is −5.2 + 10i across c and 2.3 + 9.7i along c.", "The remaining notes are on the crystal's structure and ground state.", "Another structure of this formula, a measured one (COD 1523578) in space group Fd-3m, lies 70 meV per atom below the crystal.", "The magnetic order is undecided, since the lowest states are too close to rank with confidence. DFT often gives a metal weak moments that the real one lacks, so this one's may not be real.", "The moments vanish in a run with spin–orbit coupling, so the magnetic order that is given may exist only without it."]}, "run_times": {"this_property": ["r²SCAN single point with independent-particle optics (3 atoms, 3,825 k-points, 68 bands, k·p interpolation between the k-points, spin-polarised): 80 s on 4 vCPUs (Intel Xeon)."]}}